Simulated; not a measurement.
{"conductor": "TiAl (L10)", "space_group": "P4/mmm", "grain_boundary": "asymmetric 40° boundary (8 -5 2)/(1 -3 1)", "series": ["Asymmetric high-angle grain boundaries in TiAl (L10)"], "method_of_the_energies": "Plane-wave PAW DFT in our DFT code, at 0 K, without vibrations or spin–orbit coupling. The periodic cell has 204 atoms, and two boundaries about 15 Å apart, which an inversion makes alike. r²SCAN relaxed its atoms (to 0.015 eV/Å, on a coarser mesh, and without the program's test for saddles) and its third vector. The energies are single points on a mesh of 20 k-points in the whole zone, in a single layer along the normal, with a Gaussian smearing of 0.15 eV extrapolated to none, and with the search for lower electronic states on. Those in PBEsol and RPBE are on r²SCAN's structures, scaled evenly to each method's own bulk volume. The plane waves fade out smoothly around 450 eV in r²SCAN, 450 eV in PBEsol and 450 eV in RPBE. The boundary's energy is the excess over the perfect crystal, strained as each grain is, on the same k-points in the plane, so that much of their error cancels.", "method_of_the_resistance": "Landauer transmission at zero bias between two semi-infinite perfect crystals, from plane-wave PAW DFT in our DFT code, in r²SCAN, PBEsol and LAK (the meta-GGA of Lebeda, Aschebrock and Kümmel), all on one structure. The junction's potential comes from a slab of 308 atoms, with about 15 Å or more of each crystal, k-points that span 38 Å or more, a Gaussian smearing of 0.1 eV and no search for lower electronic states. Each crystal's potential comes from a bulk run of its own. The plane waves fade out smoothly around 360 eV in r²SCAN, 330 eV in PBEsol and 570 eV in LAK. The conductance per area, G, is averaged over the electrons' energies at 300 K, with the atoms at rest, and is summed over 58 inequivalent k-points in r²SCAN, on a fixed mesh of 14×8. With G₁ and G₂ the perfect crystals' ballistic conductances, the specific resistance is 1/G − (1/G₁ + 1/G₂)/2, a formula that takes the arriving electrons' directions to be randomised. 1 fΩ m² is 10⁻¹⁵ Ω m². The junction is one boundary of the periodic cell, cut midway to the next on each side, and not relaxed again. The program's second, refined self-consistent run was left out.", "structure_found_by": "Learned potentials only proposed the structures. 4 independent searches, and one more from their best, made 16,447 trials on the learned NEP89 and PET-MAD-XS, many with annealing, that varied the grains' slide and the boundary's number of atoms, and exchanged unlike atoms, at the crystal's own composition. The learned PET-MAD ranked the best, and another learned potential annealed the lowest again. r²SCAN relaxed 19 candidates, and this is the lowest that ended soundly, as the relaxation's mesh ranked them. No larger repeat was tried, and the search kept the boundary to a layer about 10 Å thick.", "tests": "These tests began from our usual meshes, which have a single layer of k-points along the normal. We tested one randomly drawn high-angle boundary in each of nine conductors, in r²SCAN. Grains about 1.7 times as thick changed the energy by at most 3%. Outside MoSi2, they changed the resistance by 4% in Cu and by under 2% in the rest. In six, 18 Å of each crystal in place of 11, and a finer sum over k-points, each changed the resistance by under 1%. MoSi2's changed by 7% with a longer slab and by 2% with a finer sum. Searches twice as long, from other seeds, changed the energy by at most 1.9% for eight boundaries in elemental metals and eight in compounds, but two of their resistances by 5 and 9%. For one boundary each in CoAl, RhAl, IrAl, NiSi and NiSi2, 22 Å of each crystal in place of 15 changed the resistance by at most 0.4%, though a crystal's potential had strayed by up to 0.5 eV. On 15 ordered grain boundaries in 11 conductors, 25 Å of each crystal in the slab changed the resistance by at most 0.5%. As a second code, SIESTA with TBtrans repeated 21 of our smaller general boundaries and faults in PBEsol, on the same structures and by the same formula. Of those, 9 had guests, and all were drawn at random. Our DFT code's whole resistance differed from SIESTA's by a median 0.9%, and by at most 19%.", "lab_check": "We found no usable measurement of the resistance of a boundary or fault in such a compound. On elemental metals' clean boundaries this method missed its lab check, as in earlier studies, since real polycrystals resisted up to several times as much. These energies haven't been compared with measurements.", "geometry": {"chosen": "At random, from the boundaries with unlike planes on the two sides that fit a small periodic cell, are turned by over 15° and lie over 10° from a symmetric one. Those angles are the ordered crystal's, and not its underlying fcc lattice's. Boundaries whose cell can't have both a centre of inversion and the crystal's composition were passed over. It stands for a general boundary, but isn't a draw from a real film's.", "lower grain": {"plane": "(8 -5 2)", "along_x": "[-1 -2 -1]"}, "upper grain": {"plane": "(1 -3 1)", "along_x": "[-2 -1 -1]"}, "disorientation_deg": 40, "that_smallest_equivalent_rotation's_axis_from_the_boundary's_normal_deg": 80, "largest_strain_of_either_grain_in_the_plane_percent": 0.92, "r²SCAN_lattice_constants_A": [2.812, 2.812, 4.063]}, "doubts": ["Some of these results are doubtful; see the notes after them."], "energy_J_m2": {"r²SCAN": 1.1, "PBEsol": 1.13, "RPBE": 1.0}, "second_code": {"about": "The energy in J/m², from r²SCAN single points without spin in both programs, on the same structures and the same coarser k-points. VASP's cutoff is 600 eV.", "our DFT code": 1.182, "VASP": 1.179, "difference_percent": -0.3}, "resistance": {"r²SCAN": {"specific_resistance_fOhm_m2": 1.75, "conductance_per_fOhm_m2": 0.3423, "perfect_crystal's_ballistic_conductance_per_fOhm_m2": {"lower grain": 0.849, "upper grain": 0.855}, "percent_of_channels_reflected": {"lower grain": 59.7, "upper grain": 60.0}, "percent_that_must_reflect_for_want_of_a_channel_at_the_same_wavevector_of_this_cell": {"lower grain": 6.0, "upper grain": 7.0}, "change_in_the_resistance_on_every_other_k_point_percent": 0.0}, "PBEsol": {"specific_resistance_fOhm_m2": 1.68, "conductance_per_fOhm_m2": 0.3548, "perfect_crystal's_ballistic_conductance_per_fOhm_m2": 0.881, "percent_of_channels_reflected": 59.7, "percent_that_must_reflect_for_want_of_a_channel_at_the_same_wavevector_of_this_cell": 6.0, "change_in_the_resistance_on_every_other_k_point_percent": 0.1}, "LAK": {"specific_resistance_fOhm_m2": 1.79, "conductance_per_fOhm_m2": 0.3359, "perfect_crystal's_ballistic_conductance_per_fOhm_m2": {"lower grain": 0.836, "upper grain": 0.843}, "percent_of_channels_reflected": {"lower grain": 59.8, "upper grain": 60.1}, "percent_that_must_reflect_for_want_of_a_channel_at_the_same_wavevector_of_this_cell": {"lower grain": 5.0, "upper grain": 6.0}, "change_in_the_resistance_on_every_other_k_point_percent": 0.1}}, "its_range_across_methods_as_percent_of_their_mean": 5.9, "resistivity_that_one_such_boundary_across_a_line_every_10_nm_would_add_uOhm_cm": {"r²SCAN": 17.5, "PBEsol": 16.8, "LAK": 17.9}, "resistance_over_that_of_a_wall_that_scatters_every_electron_at_random": {"r²SCAN": 1.5, "PBEsol": 1.5, "LAK": 1.5}, "copper_by_the_same_methods": {"of": "the mean of six asymmetric high-angle grain boundaries", "specific_resistance_fOhm_m2": {"r²SCAN": 0.185, "PBEsol": 0.184, "LAK": 0.19}, "this_one's_over_that": {"r²SCAN": 9.5, "PBEsol": 9.1, "LAK": 9.4}}, "another_form_of_this_boundary": {"about": "In r²SCAN, the highest form on which one of the searches ended, as the relaxation's mesh ranked them.", "energy_J_m2": 1.13, "specific_resistance_fOhm_m2": 1.87}, "the_boundary": {"about": "In r²SCAN, against the perfect crystal with as many atoms. An atom is disturbed if its dozen or so nearest neighbours lie, as a root mean square, over 0.28 Å from their places on either side, where one of the wrong element counts as missing.", "repeat's_area_A2": 109.9, "excess_volume_A3_per_A2": 0.32, "disturbed_atoms_per_nm2": 36.4, "thickness_of_their_layer_A": 7.5, "change_in_pairs_within_3.41_A_per_nm2": {"Al–Al": -3.2, "Al–Ti": -16.4, "Ti–Ti": 5.9}, "shortest_distances_A": {"Al–Al": {"here": 2.5, "in_the_bulk": 2.81}, "Al–Ti": {"here": 2.62, "in_the_bulk": 2.84}, "Ti–Ti": {"here": 2.66, "in_the_bulk": 2.81}}, "roomiest_hole's_distance_to_its_atoms_A": {"here": 2.22, "in_the_bulk": 1.99}}, "structure": {"repeat_in_the_plane_A": [[7.4861, 0.0, 0.0], [0.2787, 14.6863, 0.0]], "lower_crystal": {"fills_the_heights_below_A": -0.073, "vectors_A": [[-7.4861, 0.0, 0.0], [-0.2787, -14.6863, 0.0], [-0.9639, 5.6468, 0.2936]], "atoms_A": [["Ti", -2.549, 6.774, 0.734], ["Al", 0.139, 7.343, 0.0]]}, "atoms_between_A": [["Al", 0.139, 7.343, 0.0], ["Ti", 7.12, 10.147, 0.151], ["Al", 6.643, 12.976, 0.296], ["Ti", 5.919, 1.138, 0.433], ["Al", 5.444, 3.972, 0.574], ["Ti", 4.943, 6.778, 0.74], ["Al", 4.436, 9.577, 0.889], ["Ti", 3.948, 12.396, 1.03], ["Al", 3.22, 0.56, 1.16], ["Ti", 2.756, 3.405, 1.308], ["Al", 2.26, 6.222, 1.46], ["Ti", 1.755, 9.018, 1.63], ["Al", 1.255, 11.826, 1.766], ["Ti", 0.524, -0.017, 1.89], ["Al", 0.06, 2.833, 2.035], ["Ti", 7.056, 5.638, 2.213], ["Al", 6.56, 8.448, 2.359], ["Ti", 6.056, 11.254, 2.504], ["Al", 5.587, 14.088, 2.613], ["Ti", 4.862, 2.277, 2.761], ["Al", 4.375, 5.097, 2.937], ["Ti", 3.876, 7.885, 3.103], ["Al", 3.36, 10.691, 3.236], ["Ti", 2.888, 13.509, 3.344], ["Al", 2.168, 1.676, 3.476], ["Ti", 1.689, 4.533, 3.631], ["Al", 1.203, 7.327, 3.85], ["Ti", 0.67, 10.11, 3.99], ["Al", 7.679, 12.937, 4.11], ["Ti", 6.932, 1.115, 4.179], ["Al", 6.466, 3.97, 4.457], ["Ti", 5.988, 6.76, 4.573], ["Al", 5.488, 9.575, 4.708], ["Ti", 4.971, 12.359, 4.817], ["Al", 4.265, 0.509, 4.913], ["Ti", 3.781, 3.437, 5.088], ["Al", 3.349, 6.188, 5.449], ["Ti", 2.789, 9.005, 5.468], ["Al", 2.303, 11.807, 5.582], ["Ti", 1.802, 14.658, 5.631], ["Al", 1.116, 2.744, 5.766], ["Ti", 0.656, 5.621, 6.004], ["Al", 0.21, 8.359, 6.325], ["Ti", 7.027, 11.188, 6.374], ["Al", 6.645, 14.061, 6.422], ["Ti", 5.868, 2.241, 6.518], ["Ti", 4.945, 7.953, 6.867], ["Al", 3.198, 1.604, 7.064], ["Ti", 3.94, 13.525, 7.127], ["Al", 4.402, 10.693, 7.177], ["Ti", 5.324, 5.206, 7.273], ["Ti", 2.709, 4.355, 7.654], ["Al", 1.208, 12.955, 7.744], ["Al", 7.532, 3.816, 7.805], ["Ti", 1.75, 10.156, 7.868], ["Ti", 2.647, 7.289, 8.083], ["Ti", 0.703, 1.135, 8.31], ["Al", 5.301, 0.512, 8.519], ["Al", 6.504, 9.523, 8.562], ["Ti", 0.19, 6.427, 8.646], ["Ti", 6.139, 12.43, 9.018], ["Al", 3.285, 12.014, 9.247], ["Al", 5.145, 7.172, 9.355], ["Al", 2.995, 2.283, 9.461], ["Ti", 5.7, 3.018, 9.535], ["Al", 1.145, 8.694, 10.028], ["Al", 0.958, 3.848, 10.129], ["Ti", 3.826, 9.48, 10.145], ["Al", 1.036, 13.708, 10.165], ["Ti", 3.624, 4.783, 10.364], ["Ti", 3.798, 14.441, 10.434], ["Al", 6.34, 5.394, 10.869], ["Al", 6.166, 0.596, 10.951], ["Al", 6.362, 10.465, 10.965], ["Ti", 1.585, 11.193, 11.224], ["Ti", 1.507, 6.327, 11.266], ["Ti", 1.312, 1.371, 11.403], ["Al", 4.265, 12.011, 11.702], ["Al", 4.117, 7.167, 11.767], ["Al", 4.07, 2.223, 11.813], ["Ti", 6.799, 7.926, 11.977], ["Ti", 6.897, 12.854, 12.18], ["Ti", 6.729, 3.045, 12.25], ["Al", 2.053, 8.785, 12.541], ["Al", 1.97, 3.858, 12.617], ["Al", 2.127, 13.614, 12.625], ["Ti", 4.723, 9.594, 13.001], ["Ti", 4.648, 4.716, 13.024], ["Ti", 4.764, 14.455, 13.104], ["Al", 7.424, 10.382, 13.428], ["Al", 7.34, 5.512, 13.445], ["Al", 7.188, 0.57, 13.536], ["Ti", 2.539, 6.318, 13.899], ["Ti", 2.595, 11.202, 13.903], ["Ti", 2.38, 1.383, 13.974], ["Al", 5.247, 7.141, 14.285], ["Al", 5.295, 12.002, 14.345], ["Al", 5.093, 2.206, 14.382], ["Ti", 0.421, 7.952, 14.704], ["Ti", 0.479, 12.812, 14.81], ["Ti", 0.308, 3.022, 14.823], ["Al", 3.118, 8.757, 15.169], ["Al", 3.002, 3.843, 15.215], ["Al", 3.165, 13.615, 15.26]], "upper_crystal": {"fills_the_heights_above_A": 15.433, "vectors_A": [[0.0929, 4.8954, 0.0], [-7.4861, 0.0, 0.0], [-2.1107, 1.6265, 0.8716]], "atoms_A": [["Ti", 0.315, 3.03, 14.779], ["Al", 3.002, 3.843, 15.215]]}}, "notes_on_the_results": {"doubts": ["On the relaxation's coarser mesh, r²SCAN's energy is 7% higher.", "In r²SCAN another form, within 0.03 J/m² of this one, resists 7% more.", "Moments lower the cell by 0.89 eV in r²SCAN (with up to 1.0 μB). Not every method gains by them, so they may be a functional's error. The energy takes that state, unrelaxed, but the structure and the resistance are those of the higher state without spin.", "In r²SCAN, for the cell, the program warned of lost moment.", "In r²SCAN, for the cell, the program warned of saddle point."]}, "run_times": ["r²SCAN relaxation of the bulk, in our DFT code (2 atoms): 8 s on one H100.", "r²SCAN relaxation of the two strained crystals, in our DFT code (2 atoms): 18 s on one H100.", "search for the boundary's low forms, on the learned potentials NEP89, PET-MAD-XS and PET-MAD, 5 runs: 5,444 to 5,523 s each on 32 vCPUs (AMD EPYC, Intel Xeon).", "anneals by molecular dynamics, and relaxations with a learned potential, and not DFT, 3 runs (204 to 212 atoms): 461 to 681 s each on one shared H100.", "r²SCAN relaxation of a form of the boundary, in our DFT code, 19 runs (204 to 216 atoms): 12 to 23 s each on one H100.", "r²SCAN single points of the grains' perfect crystals, in our DFT code, 2 runs (2 atoms): 7 to 31 s each on one H100.", "r²SCAN single point of the bicrystal, in our DFT code, 2 runs (204 atoms): 516 to 766 s each on one H100.", "PBEsol relaxation of the bulk, in our DFT code (2 atoms): 12 s on one H100.", "PBEsol single point of the bicrystal, in our DFT code (204 atoms): 25 s on one H100.", "PBEsol single points of the grains' perfect crystals, in our DFT code (2 atoms): 21 s on one H100.", "RPBE relaxation of the bulk, in our DFT code (2 atoms): 11 s on one H100.", "RPBE single point of the bicrystal, in our DFT code (204 atoms): 126 s on one H100.", "RPBE single points of the grains' perfect crystals, in our DFT code (2 atoms): 22 s on one H100.", "r²SCAN transmission in our DFT code, 2 runs (308 atoms): 161 to 181 s each on one H100.", "PBEsol transmission in our DFT code (308 atoms): 146 s on one H100.", "LAK transmission in our DFT code (308 atoms): 280 s on one H100."]}